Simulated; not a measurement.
{"formula": "AgSn2Te4", "space_group": "R-3m", "property": "plasma frequency and Fermi velocity", "method": {"name": "r²SCAN+rVV10", "program": "The DFT code and BoltzTraP2 26.3.1", "known_error": "In our tests on 28 metals, its plasma frequencies missed the measured ones by 13% in the median and were mostly too high, most of all in the magnets Fe and FeSn, at 1.7 and 2.6 times the measured."}, "notes": ["BoltzTraP2 interpolated the bands from 765 irreducible k-points. The sums over the Fermi surface are at 300 K, without spin–orbit coupling. The plasma frequency is Drude's, unscreened. All electrons are taken to have one mean free path λ, which isn't calculated. Correlations that make electrons heavier are left out."], "values": {"plasma_frequency_eV": 3.25, "rms_fermi_velocity_1e5_m_per_s": 6.35, "resistivity_times_mean_free_path_1e-16_ohm_m2": 30.8, "lowest_plasma_frequency_eV": 2.34, "highest_plasma_frequency_eV": 3.63, "resistivity_times_mean_free_path_along_best_axis_1e-16_ohm_m2": 24.8, "resistivity_times_mean_free_path_along_worst_axis_1e-16_ohm_m2": 59.2}, "structure": {"cell": {"a": 4.207, "c": 40.416}, "sites": [["Ag", "3a", 0, 0, 0], ["Sn", "6c", 0, 0, 0.4207], ["Te", "6c", 0, 0, 0.1286], ["Te", "6c", 0, 0, 0.2929]], "relaxed_in": "r²SCAN+rVV10", "starting_structure": "a calculated one from the Alexandria database"}, "ground_state": {"method": "r²SCAN+rVV10", "program": "dft", "energy_above_hull_meV_per_atom": 4, "magnetic_order": "none"}, "notes_on_the_results": {"notes": ["The plasma frequency is 3.63 eV in the ab plane and 2.34 along c, with a root mean square of 3.25. On their own k-mesh, these sums have 0.30 states per eV and atom at the Fermi level.", "The resistivity times λ is 24.8 × 10⁻¹⁶ Ω m² in the ab plane and 59.2 along c, with a harmonic mean of 30.8."]}, "run_times": {"this_property": ["r²SCAN+rVV10 single point with band energies (7 atoms, 256 k-points, bands at 49 k-points): 14 s on 4 vCPUs (AMD EPYC).", "r²SCAN+rVV10 single point with band energies, 6 runs (7 atoms, 256 k-points): from 9 s (bands at 111 k-points) to 26 s (bands at 765 k-points) on 16 vCPUs (AMD EPYC), summing to 92 s.", "BoltzTraP2, band interpolation and Boltzmann transport, 4 runs (7 atoms, 4 bands): from 3 s (49 irreducible k-points) to 5 s (765 irreducible k-points) on 4 vCPUs (AMD EPYC), summing to 15 s.", "Together these used 26 vCPU-minutes."]}}